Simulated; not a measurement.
{"formula": "GeSb4S7", "space_group": "P2_1/m", "property": "point defect", "of": {"defect": "Ho on Sb's site", "site": ["Sb", "2e", 0.8479, 0.25, 0.4515]}, "method": {"name": "HSE06 supercell at one k-point, with the atoms held where r²SCAN+rVV10 left them after a search in PBEsol, and corrected for its size, with the 4f electrons of Ho held in the core, as many as Ho³⁺ has", "program": "VASP 6.6.1, with our DFT code for the band gap and the permittivities, and pydefect 0.10.1 for the correction", "known_error": "This sort of defect wasn't checked systematically, but donors' levels deeper than 0.1 eV were 0.3 eV from measured ones on average, and anion vacancies' 0.5 eV; any level at which the 4f shell of Ho gains or loses an electron is missing, and so is any charge that needs one."}, "notes": ["Charges from +2 to −2 were calculated, in a supercell of 72 atoms whose images lie 11.3 Å apart. There, at one mean-value k-point, away from Γ, VASP relaxed 18 defect structures with PBEsol, and then, with r²SCAN+rVV10, the best at each charge that the defect held. A relaxation stops, often at its first step in the second functional, once it is predicted to gain under 4 meV more in the first or 8 meV in the second, and that gain is counted. One that runs out of steps may have up to 50 meV left. The size correction (after Kumagai and Oba) uses a static permittivity of 11 to 90 by axis. Of three sites it is on the one that is lowest at a charge of 0, by 0.11 and 0.11 eV in PBEsol. Its other charges were started only there, and on another site its levels may differ. Of the four sites that Sb has, only three were calculated.", "An electron that might trap itself beside it wasn't sought. This Ho has no valence electron left to give once the defect's charge is 0, so at +2 the further holes are on the host's atoms. Only the nearest neighbours are listed, so longer bonds may be left out.", "The remaining notes are on the crystal's structure and ground state.", "The gap in r²SCAN+rVV10 is typically 20 to 30% too narrow, by our tests."], "caution": "The crystal's structure or ground state is in some doubt; see the notes after the results.", "structure": {"cell": {"a": 11.343, "b": 3.814, "c": 13.97, "beta": 104.97}, "sites": [["Ge", "2e", 0.1377, 0.25, 0.2924], ["Sb", "2e", 0.4245, 0.25, 0.8759], ["Sb", "2e", 0.555, 0.25, 0.613], ["Sb", "2e", 0.8378, 0.25, 0.0272], ["Sb", "2e", 0.8479, 0.25, 0.4515], ["S", "2e", 0.0099, 0.25, 0.6088], ["S", "2e", 0.026, 0.25, 0.8923], ["S", "2e", 0.261, 0.25, 0.4617], ["S", "2e", 0.3926, 0.25, 0.0434], ["S", "2e", 0.5409, 0.25, 0.3172], ["S", "2e", 0.7386, 0.25, 0.7524], ["S", "2e", 0.7467, 0.25, 0.1744]], "relaxed_in": "r²SCAN+rVV10", "starting_structure": "a guess, made by putting other elements into another crystal's structure, and relaxing or resizing it with learned potentials"}, "values": {"host_band_gap_eV": 1.63, "stable_charges": [2, 0, -2], "transition_levels": [{"charges": "+2/0", "above_valence_band_eV": 0.16, "below_conduction_band_eV": 1.47}, {"charges": "0/-2", "above_valence_band_eV": 1.56, "below_conduction_band_eV": 0.07}]}, "ground_state": {"method": "r²SCAN+rVV10", "program": "our DFT code", "energy_above_hull_meV_per_atom": 25, "magnetic_order": "none"}, "notes_on_the_results": {"notes": ["VASP then ran HSE06 on five of the defect's structures and on the perfect cell, with the atoms held. Those are the states that were stable in r²SCAN or might become so, and the hybrid hasn't tested any other charge. The valence-band top is the perfect cell's highest level, moved by r²SCAN's step from its k-point to the true top, and the gap of 1.6 eV is HSE06's by our DFT code. These values leave out spin–orbit coupling, which narrows the ground state's gap by 0.03 eV.", "As the Fermi level rises through the gap, the defect's charge goes from +2 to 0, then −2. (+2/0) lies 0.16 eV above the valence-band top and 1.47 eV below the conduction-band bottom. It takes more than one electron at once (negative U), and there the charge +1 lies 0.11 eV higher. (0/−2) lies 1.56 eV above the valence-band top and 0.07 eV below the conduction-band bottom. It takes more than one electron at once (negative U), and there the charge −1 lies 0.14 eV higher.", "Counting from the valence-band top, the study from r²SCAN+rVV10's energies, in the same gap, has (+2/0) at 0.06 eV; (0/−2) at 1.48 eV.", "At a charge of 0, it has 7 S at 2.75 to 3.17 Å, where Sb had 5 S at 2.47 to 2.77 Å, and lies 0.4 Å off the site. At a charge of −2, it has 6 S at 2.71 to 2.76 Å, where Sb had 5 S at 2.47 to 2.77 Å, and one S atom has moved 1.0 Å off its site. At a charge of +2, it has 7 S at 2.68 to 2.88 Å, where Sb had 5 S at 2.47 to 2.77 Å, and lies 0.8 Å off the site, and 2 S atoms have moved 0.7 to 0.8 Å towards the defect's site, and two S have formed a bond of 2.09 Å.", "The 4f electrons of Ho are held in the core, so any band edge, level or trapping that they would bring is left out. That near the valence-band top, and at so high a charge, (+2/0) may not lie in the gap at all, given the error of the correction for the cell's size. That near the conduction-band bottom, and at so high a charge, (0/−2) may not lie in the gap at all, given the error of the correction for the cell's size.", "The remaining notes are on the crystal's structure and ground state.", "Learned potentials relaxed some other structures of this formula and put them higher, and DFT didn't calculate them, so one may still be lower."]}, "run_times": {"this_property": ["Our DFT code, r²SCAN single point (24 atoms, 18 k-points): 16 s on 4 vCPUs (AMD EPYC).", "Our DFT code, r²SCAN single point (24 atoms, 72 k-points): 10 s on 16 vCPUs (AMD EPYC).", "Our DFT code, r²SCAN single point with band energies, 3 runs (24 atoms): from 12 s (42 k-points, bands at 4 k-points) to 15 s (18 k-points, bands at 26 k-points) on 16 vCPUs (AMD EPYC), summing to 42 s.", "Our DFT code, HSE06 single point with band energies (24 atoms, 30 k-points, bands at 4 k-points): 5.1 min on 32 vCPUs (AMD EPYC).", "Our DFT code, r²SCAN DFPT Γ-point phonons, permittivity and Born charges with their ground state (24 atoms, 42 k-points, further k-points of its own for the field's response): 3.6 min on 16 vCPUs (AMD EPYC).", "Our DFT code, r²SCAN DFPT Γ-point phonons with their ground state (24 atoms, 160 k-points): 11 min on 16 vCPUs (AMD EPYC).", "pydefect, finite-size charge corrections, 22 runs: 2 to 5 s each on 4 vCPUs (Intel Xeon), summing to 63 s.", "Its runs, timed or not, include those on the perfect crystal, and the semilocal search for the defect's structures."]}}